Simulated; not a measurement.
{"formula": "Sr2NBr", "space_group": "P6_3/mmc", "property": "band gap", "method": {"name": "HSE06, without phonons or spin–orbit coupling, but for the values that name the coupling", "program": "dft", "known_error": "In our tests on 150 semiconductors to which it gave 1 to 4 eV, HSE06 missed the measured gap by 0.3 eV on average, and was up to about 1 eV too narrow in ionic ones."}, "values": {"band_gap_eV": 2.97, "gap_type": "indirect", "valence_top_at": "K", "conduction_bottom_at": "Γ", "least_direct_gap_eV": 3.05, "least_direct_gap_at": "M", "band_gap_with_spin_orbit_eV": 2.96}, "structure": {"cell": {"a": 3.908, "c": 14.614}, "sites": [["Sr", "4f", "1/3", "2/3", 0.591], ["N", "2a", 0, 0, 0], ["Br", "2c", "1/3", "2/3", 0.25]], "relaxed_in": "r²SCAN+rVV10", "starting_structure": "a calculated one from the Alexandria database"}, "ground_state": {"method": "r²SCAN+rVV10", "program": "dft", "energy_above_hull_meV_per_atom": 0, "band_gap_eV": 2.34, "magnetic_order": "none"}, "notes_on_the_results": {"notes": ["The gap with spin–orbit coupling is HSE06's, less the 0.01 eV that the coupling takes from the gap in r²SCAN on this structure."]}, "run_times": {"this_property": ["HSE06 single point (8 atoms, 72 k-points): 7 s on 16 vCPUs (Intel Xeon).", "r²SCAN single point, 2 runs (8 atoms): 4 s (72 k-points) and 5 s (300 k-points) on 4 vCPUs (Intel Xeon).", "r²SCAN single point with band energies, 2 runs (8 atoms, 72 k-points): 5 s (bands at 17 k-points) and 11 s (bands at 56 k-points) on 4 vCPUs (Intel Xeon).", "r²SCAN+SOC single point with band energies (8 atoms, 72 k-points, with a search for the band edges over many further k-points): 9 s on 16 vCPUs (Intel Xeon).", "Together these used 5.9 vCPU-minutes.", "Of these, the runs added for a study of the band edges with spin–orbit coupling (methods run: r²SCAN, r²SCAN+SOC) used 4.1 vCPU-minutes.", "A calculation may also rest on runs that weren't added for it."]}}